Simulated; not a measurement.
{"formula": "LaCu4Ge2", "space_group": "Cmmm", "property": "electric field gradients and quadrupole couplings", "method": {"name": "r²SCAN", "program": "dft", "known_error": "In our tests on 74 crystals, 83 quadrupole couplings of various elements lay typically 10% from the measured ones, and within 25% four times in five, though small ones can be far off."}, "notes": ["The gradients are for atoms at rest. Vzz is the tensor's principal value of largest size. A coupling is the size of eQVzz/h, for the isotope's tabulated quadrupole moment Q (Stone, IAEA, INDC(NDS)-0833, 2021). A site's number counts its element's sites in the structure's order."], "caution": "Some of these results are doubtful; see the notes after them.", "structure": {"cell": {"a": 4.178, "b": 13.048, "c": 4.188}, "sites": [["La", "2a", 0, 0, 0], ["Cu", "4i", 0, 0.305, 0], ["Cu", "4j", 0, 0.1939, 0.5], ["Ge", "4j", 0, 0.3994, 0.5]], "relaxed_in": "r²SCAN", "starting_structure": "a guess, made by putting other elements into a known structure and scaling its cell"}, "values": {"sites": {"La": {"Vzz_1e21_V_per_m2": -1.6, "asymmetry": 0.87, "isotope": "139La", "quadrupole_coupling_size_MHz": 7.96, "highest_NQR_line_MHz": 1.57}, "Cu1": {"Vzz_1e21_V_per_m2": 0.62, "asymmetry": 0.07, "Vzz_axis": "along a", "isotope": "63Cu", "quadrupole_coupling_size_MHz": 3.3, "highest_NQR_line_MHz": 1.65}, "Cu2": {"Vzz_1e21_V_per_m2": -0.69, "asymmetry": 0.41, "Vzz_axis": "along a", "isotope": "63Cu", "quadrupole_coupling_size_MHz": 3.68, "highest_NQR_line_MHz": 1.89}, "Ge": {"Vzz_1e21_V_per_m2": 10.3, "asymmetry": 0.03, "isotope": "73Ge", "quadrupole_coupling_size_MHz": 48.6, "highest_NQR_line_MHz": 8.1}}}, "ground_state": {"method": "r²SCAN", "program": "dft", "energy_above_hull_meV_per_atom": 74, "magnetic_order": "none"}, "notes_on_the_results": {"notes": ["At Cu1, a coarser mesh of k-points changes the gradient by 8%.", "By Löwdin's projections, Cu1's d orbitals hold 9.75 electrons, and dxy + dx²−y² − (dxz + dyz)/2 − dz² is −0.05, with z along the axis of Vzz; Cu2's d orbitals hold 9.73 electrons, and dxy + dx²−y² − (dxz + dyz)/2 − dz² is +0.03, with z along the axis of Vzz. These counts move charge from anions to cations, so they compare only between sites with like neighbours, and to about 0.03 electron. A positive imbalance makes Vzz more positive, but uneven p orbitals, which aren't counted, often outweigh it.", "At La and Ge, a coarser mesh of k-points may change the gradient by up to a quarter, or by 0.04 × 10²¹ V/m² where it is small.", "Where the asymmetry is near 1, Vzz's sign and axis say little."]}, "run_times": {"this_property": ["r²SCAN single point with electric field gradients, 2 runs (7 atoms): 18 s (1,728 k-points) and 30 s (3,600 k-points) on 16 vCPUs (AMD EPYC).", "r²SCAN single point (7 atoms, 768 k-points): 41 s on 4 vCPUs (AMD EPYC).", "Together these used 16 vCPU-minutes."]}}